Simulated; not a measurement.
{"formula": "HfFeSb", "space_group": "P-62m", "property": "Mössbauer parameters", "of": {"nucleus": "121Sb"}, "method": {"name": "r²SCAN", "program": "dft", "known_error": "In our tests its isomer shifts missed 16 measured ones by 0.5 mm/s on average, and its quadrupole couplings missed 83 measured ones of various elements, three of them Sb's, by 10% in the median."}, "notes": ["The parameters are for atoms at rest. Velocities are for the γ ray of 37.13 keV. The coupling is eQVzz, for the ground level's tabulated quadrupole moment Q of −543 mb (Stone, IAEA, INDC(NDS)-0833, 2021). A site's number counts its element's sites in the structure's order.", "The hyperfine field rests on the calculated magnetic order, leaves out its orbital and dipolar parts, and isn't given as a value. At Sb in Pd₂MnSb it was 15% too large (Phys. Rev. C 13, OSTI 7362589).", "The isomer shift is against InSb, from the density at the nucleus by a straight line that is fitted to the measured shifts of 16 sites. In our tests that line put InSb itself at +0.47 mm/s, and not at zero. How well it ranks similar crystals hasn't been tested.", "Spin–orbit coupling is left out, which can move the gradients at and beside Hf and Sb. In our tests it moved some heavy elements' by next to nothing, and Bi's in Bi₂Se₃ by over half.", "The gradients are those of the magnetic state, whose order, uneven filling of the orbitals or slight distortion can give a site a gradient or an asymmetry that the structure's symmetry forbids.", "Where the asymmetry is near 1, the signs and Vzz's axis say little.", "The remaining notes are on the crystal's structure and ground state.", "r²SCAN puts the magnetic metals Cr, Fe and Co too low in energy beside many of their compounds, so one that has been made can seem unstable, most of all where that element is among its competing phases.", "r²SCAN can give a metal moments that are too large, or that the real one lacks, and can choose the wrong order."], "caution": "The crystal's structure or ground state is in some doubt; see the notes after the results.", "values": {"sites": {"Sb1": {"isomer_shift_mm_per_s": 2.94, "quadrupole_coupling_mm_per_s": -0.65, "Vzz_1e21_V_per_m2": 1.49, "asymmetry": 0.85, "Vzz_axis": "along c", "contact_hyperfine_field_T": null}, "Sb2": {"isomer_shift_mm_per_s": 2.98, "quadrupole_coupling_mm_per_s": 2.93, "Vzz_1e21_V_per_m2": -6.69, "asymmetry": 0.26, "Vzz_axis": "along c", "contact_hyperfine_field_T": null}}, "mean_isomer_shift_mm_per_s": 2.97}, "structure": {"cell": {"a": 7.003, "c": 3.849}, "sites": [["Hf", "3f", 0.4079, 0, 0], ["Fe", "3g", 0.7431, 0, 0.5], ["Sb", "1a", 0, 0, 0], ["Sb", "2d", "1/3", "2/3", 0.5]], "relaxed_in": "r²SCAN", "starting_structure": "a guess, made by putting other elements into a known structure and scaling its cell"}, "ground_state": {"method": "r²SCAN", "program": "dft", "energy_above_hull_meV_per_atom": 153, "magnetic_order": "antiferromagnetic"}, "notes_on_the_results": {"notes": ["At Sb1 the calculation gives a contact hyperfine field of size 17.8 T.", "At Sb2 the calculation gives a contact hyperfine field of size 3.3 T.", "By Löwdin's projections, Sb1's valence shell holds 1.49 s and 3.85 p electrons, of which the p orbital along the axis of Vzz holds 1.29 electrons, and the two across it 1.28 each on average; Sb2's valence shell holds 1.40 s and 3.76 p electrons, of which the p orbital along the axis of Vzz holds 1.26 electrons, and the two across it 1.25 each on average. These counts move charge from anions to cations, so they compare only between sites with like neighbours, and to about 0.03 electron. In our tests an imbalance of under 0.2 electron followed the gradient poorly. In a few test crystals an s electron was worth about −19 mm/s of shift, and a p electron +1.", "The remaining notes are on the crystal's structure and ground state.", "Another structure of this formula, one from OQMD in space group F-43m, lies 71 meV per atom below the crystal.", "A non-collinear magnetic order, of which none was calculated, is likely to be lower.", "In its magnetic order, a distortion strains the crystal by up to 0.3% and shifts atoms by up to 0.05 Å, which is averaged out in the structure that is given."]}, "run_times": {"this_property": ["r²SCAN single point with electric field gradients, 2 runs (18 atoms, spin-polarised): 1.7 min (270 k-points) and 2.4 min (560 k-points) on 16 vCPUs (AMD EPYC).", "r²SCAN single point (18 atoms, 270 k-points, spin-polarised): 3.0 min on 16 vCPUs (Intel Xeon).", "Together these used 1.9 vCPU-hours."]}}